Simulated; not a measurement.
{"formula": "BaNi2P2", "space_group": "I4/mmm", "property": "relaxed structure and formation energy", "method": {"name": "r²SCAN", "program": "dft", "known_error": "On compounds other than oxides and halides in our tests, it missed measured formation enthalpies by 0.06 eV per atom and volumes by 1.6% on average. Its competing phases and elements may have used any of our builds. Put on one zero, their energies agreed within 0.13 meV per atom in nine of ten, but about one magnetic run in fifty ended in another state."}, "notes": ["A learned potential took the relaxation's first steps, and DFT finished it. No distortion of lower symmetry was looked for, except any that an order of spins or orbitals brings, so the crystal may be unstable against one.", "The hull is built from a list of measured and predicted phases of these elements, in the same method. Most of those were relaxed by a learned potential and then loosely by DFT, which in a few left the potential's cell as it was.", "In our tests the cohesive energies of 22 transition metals missed by 0.4 eV per atom on average, and a compound carries its elements' errors in proportion.", "The states at the Fermi level are averaged over about 0.1 eV.", "The formation energy is relative to bcc Ba, ferromagnetic fcc Ni and black P (measured enthalpies usually start from red P or else from white P, which lies higher)."], "structure": {"cell": {"a": 3.906, "c": 12.024}, "sites": [["Ba", "2a", 0, 0, 0], ["Ni", "4d", 0, 0.5, 0.25], ["P", "4e", 0, 0, 0.3398]], "relaxed_in": "r²SCAN", "before_relaxation": {"source": "a calculated one from the Materials Project", "space_group": "I4/mmm", "cell": {"a": 3.909, "c": 12.082}, "sites": [["Ba", "2a", 0, 0, 0], ["Ni", "4d", 0, 0.5, 0.25], ["P", "4e", 0, 0, 0.3392]]}}, "values": {"formation_energy_eV_per_atom": -0.885, "energy_above_hull_meV_per_atom": 0, "cohesive_energy_eV_per_atom": 4.51, "band_gap_eV": 0.0, "states_at_fermi_level_per_eV_per_atom": 0.66, "unenhanced_sommerfeld_coefficient_mJ_per_K2_per_mol_of_atoms": 1.57, "density_g_per_cm3": 5.73, "volume_Å3_per_atom": 18.35, "magnetic_order": "none", "dimensions_of_bonding": 3, "is_polar": false, "nearest_neighbours_Å": {"Ni–P": 2.23, "Ba–P": 3.37}, "neighbours": {"Ba": "8 P at 3.37 Å [BaP₈ cube; 2 more P at 4.09 Å]", "Ni": "4 P at 2.23 Å and 4 Ni at 2.76 Å [NiP₄ tetrahedron, angles 104 to 122°]", "P": "4 Ni at 2.23 Å and 4 Ba at 3.37 Å"}, "shortest_distances_of_other_pairs_Å": {"Ba–Ni": 3.58, "Ba–Ba": 3.91}, "lowest_mixture_of_other_formulas": [{"formula": "BaNi9P5", "space_group": "P6_3/mmc", "share_of_atoms": 0.6, "formation_energy_eV_per_atom": -0.716, "structure_is_from": "the Materials Project"}, {"formula": "Ba3P4", "space_group": "Fdd2", "share_of_atoms": 0.28, "formation_energy_eV_per_atom": -1.173, "structure_is_from": "the Materials Project"}, {"formula": "BaNiP", "space_group": "Cmce", "share_of_atoms": 0.12, "formation_energy_eV_per_atom": -1.016, "structure_is_by_analogy": true}], "energy_above_that_mixture_meV_per_atom": -5}, "measured": ["Measurements find no magnetic order, from 4 to 300 K, by vibrating-sample magnetometry, on a polycrystal (Mine et al., arXiv:0805.4305, 2008).", "The measured superconducting critical temperature is 2.5 K, by dc magnetisation, on a polycrystal (Hirai et al., arXiv:1208.0311, 2012).", "Another published value of the superconducting critical temperature is 3 K (quoted by Goetsch et al., arXiv:1112.1864, 2011).", "Measured: band gap 0 eV (122 type, a metal, no gap)."], "notes_on_the_results": {"notes": ["Through its 8 P, Ba shares faces with 4 Ba, edges with 4 Ba and 8 Ni, and corners with 16 Ni. Through its 4 P, Ni shares edges with 4 Ba and 4 Ni, and corners with 8 Ba and 4 Ni (Ni–P–Ni 122°).", "Learned potentials relaxed some other structures of this formula and put them higher, and DFT didn't calculate them. The nearest is in space group P4/mmm, and is estimated to lie about 80 meV per atom higher.", "The relaxed crystal is itself among the listed phases, one from the Materials Project, and the Materials Project or the COD lists a sample in its space group.", "No lower state came from starting with parallel or opposed spins."]}, "run_times": {"relaxation_and_ground_state": ["r²SCAN single point, 12 runs: from 4 s (5 atoms, 400 k-points, light settings) to 19 s (10 atoms, 196 k-points, spin-polarised, light settings) on 4 vCPUs, summing to 1.9 min.", "r²SCAN relaxation, 2 runs (5 atoms): 5 s (400 k-points, 4 steps) and 9 s (972 k-points, 5 steps) on 4 vCPUs (AMD EPYC 9R45).", "r²SCAN single point with band energies (5 atoms, 512 k-points, bands at 210 k-points): 18 s on 4 vCPUs (Intel Xeon Platinum 8259CL).", "Together these used 9.9 vCPU-minutes."]}}